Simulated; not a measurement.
{"formula": "KC2N3", "space_group": "P2_1/c", "property": "Bader charges", "method": {"name": "r²SCAN, with Bader's analysis of the density", "program": "our DFT code", "known_error": "In our tests on over 100 crystals, our DFT code's and VASP's mean charges of an element differed by 0.01 e in the median, and by about 0.3 e at most, in perchlorates, where our DFT code's match a calculation with all the electrons."}, "notes": ["Sites are numbered by element in the order of the structure's list, and are given only where an element's atoms differ by 0.05 e or more.", "A Bader charge is not an oxidation state: in a salt it's usually smaller, and in an alloy it also counts how the atoms share the space.", "Our own script averages the atoms' charges, and gives any maximum of the density on a bond between two like atoms of a non-metal or metalloid to those atoms.", "The remaining notes are on the crystal's structure and ground state.", "The gap in r²SCAN is typically 20 to 30% too narrow, by our tests."], "caution": "The crystal's structure or ground state is in some doubt; see the notes after the results.", "structure": {"cell": {"a": 3.743, "b": 11.939, "c": 24.527, "beta": 94.93}, "sites": [["K", "4e", 0.0807, 0.1501, 0.0146], ["K", "4e", 0.1332, 0.5882, 0.0992], ["K", "4e", 0.3879, 0.0008, 0.2442], ["C", "4e", 0.0341, 0.7193, 0.7932], ["C", "4e", 0.2206, 0.2438, 0.2924], ["C", "4e", 0.2364, 0.6405, 0.3507], ["C", "4e", 0.2628, 0.6779, 0.8795], ["C", "4e", 0.4345, 0.0104, 0.9027], ["C", "4e", 0.4647, 0.6288, 0.9669], ["N", "4e", 0.0912, 0.6703, 0.3008], ["N", "4e", 0.1196, 0.182, 0.7557], ["N", "4e", 0.1205, 0.6394, 0.8309], ["N", "4e", 0.2935, 0.529, 0.357], ["N", "4e", 0.3239, 0.7131, 0.392], ["N", "4e", 0.327, 0.1819, 0.3273], ["N", "4e", 0.3458, 0.5979, 0.9183], ["N", "4e", 0.4266, 0.1486, 0.4876], ["N", "4e", 0.4382, 0.5547, 0.5574]], "relaxed_in": "r²SCAN", "starting_structure": "a calculated one from the Materials Project"}, "values": {"mean_charges_e": {"K": 0.88, "C": 1.66, "N": -1.4}, "charges_of_unlike_sites_e": {"C1": 1.62, "C2": 1.71, "C3": 1.63, "C4": 1.61, "C5": 1.72, "C6": 1.69, "N1": -1.32, "N2": -1.43, "N3": -1.3, "N4": -1.44, "N5": -1.31, "N6": -1.46, "N7": -1.43, "N8": -1.46, "N9": -1.46}, "mean_basin_volumes_Å3": {"K": 20.6, "C": 6.2, "N": 18.2}}, "ground_state": {"method": "r²SCAN", "program": "our DFT code", "energy_above_hull_meV_per_atom": 0, "magnetic_order": "none"}, "notes_on_the_results": {"notes": ["The basins leave out 4% of the cell, where the density is under 0.001 electrons per bohr³.", "The remaining notes are on the crystal's structure and ground state.", "Learned potentials relaxed some other structures of this formula and put them higher, and DFT didn't calculate them, so one may still be lower."]}, "run_times": {"this_property": ["Our DFT code, r²SCAN single point with Bader charges (72 atoms, 40 k-points): 61 s on 16 vCPUs (AMD EPYC)."]}}